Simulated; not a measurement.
{"material": "β-Ga₂O₃/β-Al₀.₇₅In₀.₅Ga₀.₇₅O₃ on β-Ga₂O₃(010)", "family": "junctions of β-Ga₂O₃'s alloys", "design": {"substrate": "beta-Ga2O3", "face": "010", "first": "beta-Ga2O3", "second": "beta-Al0.75In0.5Ga0.75O3"}, "junction": "β-Ga₂O₃/β-Al₀.₇₅In₀.₅Ga₀.₇₅O₃ on β-Ga₂O₃(010)", "structure": "β-gallia", "substrate": "β-Ga₂O₃", "face": "(010)", "method": {"program": "dft", "version": "0.2.0 for most permittivities and relaxations of superlattices", "settings": "PAW at 520 eV. Each layer is relaxed in r²SCAN as a strained bulk crystal. Its band edges are those of a dielectric-dependent hybrid, which is PBE0 with its share of exact exchange set once to the inverse of the layer's electronic permittivity in r²SCAN. r²SCAN adds the shifts from a finer k-mesh and from spin–orbit coupling. The potentials at the atoms of an r²SCAN superlattice line up the two layers, whose middles are held while the interfaces relax, and the barriers are the mean of its two interfaces'."}, "check_against_measurements": {"summary": "The barrier for electrons was compared with 10 measured junctions of β-(Al,Ga)₂O₃ on β-Ga₂O₃ (Bhuiyan et al., 2020, 2021 and 2023; Wakabayashi et al., 2018), each a valence offset from photoemission plus measured gaps, with up to 52% Al, which was rounded to eighths. Its mean error was 0.07 eV in a value and 0.12 eV in a change between two junctions, but nine of the ten come from one laboratory and are uncertain by 0.15 to 0.2 eV, and four are on (100), which isn't offered here since its calculated value depends by up to 0.2 eV on where the alloy's cell is cut. The barrier for holes, on which the type of alignment rests, failed its check, and the face's effect, alloys with In or more Al, other substrates and the gaps are unchecked.", "properties": {"barrier for electrons": {"bar": "met", "least_change_taken_as_resolved": "0.2 eV"}}, "failed": {"barrier for holes": "an error in a change of 0.133 eV, against a bar of 0.06 and 0.125 for predicting no change"}}, "warnings": "An alloy is one small ordered cell, the interfaces are undoped, and the atoms don't vibrate. Whether a layer could be grown, or would relax its strain, separate or take another structure, is untested.", "definitions": "The barrier for electrons is the second layer's conduction edge less the first's, and that for holes is the first's valence edge less the second's. Of the four methods, the last is the result, and the only one that the check against measurements speaks of. The substrate only sets the lattice in the plane. Strain is positive under tension, against a lattice that in an alloy is interpolated linearly between calculated ones.", "barriers_from_the_first_layer_into_the_second_eV": {"r²SCAN": {"electrons": -0.015, "holes": -0.174}, "HSE06": {"electrons": -0.089, "holes": -0.18}, "dielectric-dependent hybrid": {"electrons": -0.028, "holes": -0.055}, "that hybrid with spin–orbit coupling": {"electrons": -0.027, "holes": -0.054}}, "calculated_alignment": "between straddling and staggered, as one barrier is under 0.1 eV", "layers": [{"material": "β-Ga₂O₃", "is_an_ordered_model_of_an_alloy": false, "strains_along_the_cell_vectors_in_the_plane_percent": [0.0, 0.0], "principal_strains_in_the_plane_percent": [0.0, 0.0], "strain_along_the_growth_percent": -0.0, "mean_bonds_A": {"Ga–O": 1.998, "Ga–O in tetrahedra": 1.844}, "electronic_permittivity_r2scan": 3.77, "share_of_exact_exchange": 0.265, "orbitals_of_the_edges_r2scan": {"valence": {"O 2p": 0.986, "Ga 4p": 0.005, "Ga 3d": 0.007}, "conduction": {"O 2s": 0.318, "O 2p": 0.009, "Ga 4s": 0.66, "Ga 4p": 0.012}}, "gap_eV": {"r²SCAN": 3.023, "HSE06": 4.17, "dielectric-dependent hybrid": 5.04, "that hybrid with spin–orbit coupling": 5.041}, "structure_before_relaxing_A": {"symbols": ["O", "O", "O", "O", "O", "O", "O", "O", "O", "O", "O", "O", "Ga", "Ga", "Ga", "Ga", "Ga", "Ga", "Ga", "Ga"], "cell": [[5.809, 0.0, 0.0], [-2.925066, 11.899769, 0.0], [0.0, 0.0, 3.039]], "positions": [[0.156354, 1.963462, 0.0], [2.764431, 2.05866, 0.0], [0.04208, 5.902285, 0.0], [2.841854, 5.997484, 0.0], [0.119503, 9.841109, 0.0], [2.72758, 9.936307, 0.0], [4.304387, 0.047599, 1.5195], [1.582036, 3.891225, 1.5195], [4.190113, 3.986423, 1.5195], [-1.306179, 7.913346, 1.5195], [1.301898, 8.008545, 1.5195], [-1.420453, 11.85217, 1.5195], [2.990452, 4.045922, 0.0], [-0.106518, 7.853848, 0.0], [1.356015, 1.903963, 1.5195], [1.527919, 9.995806, 1.5195], [4.354899, 1.070979, 0.0], [-1.470965, 10.82879, 0.0], [-0.008432, 4.878905, 1.5195], [2.892366, 7.020864, 1.5195]]}, "structure_after_relaxing_A": {"symbols": ["O", "O", "O", "O", "O", "O", "O", "O", "O", "O", "O", "O", "Ga", "Ga", "Ga", "Ga", "Ga", "Ga", "Ga", "Ga"], "cell": [[5.809, 0.0, 0.0], [-2.925066, 11.899769, 0.0], [0.0, 0.0, 3.038931]], "positions": [[0.15384, 1.95406, 0.0], [2.766487, 2.062662, 0.0], [0.036774, 5.905395, 0.0], [2.84716, 5.994374, 0.0], [0.117447, 9.837107, 0.0], [2.730094, 9.945709, 0.0], [4.309693, 0.04449, 1.519465], [1.57998, 3.887223, 1.519465], [4.192627, 3.995825, 1.519465], [-1.308693, 7.903944, 1.519465], [1.303954, 8.012546, 1.519465], [-1.425759, 11.855279, 1.519465], [2.983887, 4.061075, 0.0], [-0.099953, 7.838694, 0.0], [1.36258, 1.88881, 1.519465], [1.521354, 10.01096, 1.519465], [4.352297, 1.077577, 0.0], [-1.468363, 10.822192, 0.0], [-0.00583, 4.872308, 1.519465], [2.889764, 7.027461, 1.519465]]}}, {"material": "β-Al₀.₇₅In₀.₅Ga₀.₇₅O₃", "is_an_ordered_model_of_an_alloy": true, "strains_along_the_cell_vectors_in_the_plane_percent": [-0.58, -1.57], "principal_strains_in_the_plane_percent": [-2.19, -0.32], "strain_along_the_growth_percent": 1.06, "mean_bonds_A": {"In–O": 2.129, "Al–O": 1.969, "Al–O in tetrahedra": 1.795, "Ga–O in tetrahedra": 1.834}, "electronic_permittivity_r2scan": 3.53, "share_of_exact_exchange": 0.284, "orbitals_of_the_edges_r2scan": {"valence": {"O 2p": 0.988, "Ga 3d": 0.006}, "conduction": {"O 2s": 0.274, "O 2p": 0.111, "In 5s": 0.217, "In 5p": 0.017, "Al 3s": 0.091, "Al 3p": 0.006, "Ga 4s": 0.274, "Ga 4p": 0.01}}, "gap_eV": {"r²SCAN": 2.834, "HSE06": 3.902, "dielectric-dependent hybrid": 4.958, "that hybrid with spin–orbit coupling": 4.96}, "structure_before_relaxing_A": {"symbols": ["O", "O", "O", "O", "O", "O", "O", "O", "O", "O", "O", "O", "In", "In", "Al", "Al", "Al", "Ga", "Ga", "Ga"], "cell": [[5.809, 0.0, 0.0], [-2.925066, 11.899769, 0.0], [0.0, 0.0, 3.107559]], "positions": [[0.156354, 1.963462, 0.0], [2.764431, 2.05866, 0.0], [0.04208, 5.902285, 0.0], [2.841854, 5.997484, 0.0], [0.119503, 9.841109, 0.0], [2.72758, 9.936307, 0.0], [4.304387, 0.047599, 1.553779], [1.582036, 3.891225, 1.553779], [4.190113, 3.986423, 1.553779], [-1.306179, 7.913346, 1.553779], [1.301898, 8.008545, 1.553779], [-1.420453, 11.85217, 1.553779], [2.990452, 4.045922, 0.0], [-0.106518, 7.853848, 0.0], [1.356015, 1.903963, 1.553779], [1.527919, 9.995806, 1.553779], [4.354899, 1.070979, 0.0], [-1.470965, 10.82879, 0.0], [-0.008432, 4.878905, 1.553779], [2.892366, 7.020864, 1.553779]]}, "structure_after_relaxing_A": {"symbols": ["O", "O", "O", "O", "O", "O", "O", "O", "O", "O", "O", "O", "In", "In", "Al", "Al", "Al", "Ga", "Ga", "Ga"], "cell": [[5.809, 0.0, 0.0], [-2.925066, 11.899769, 0.0], [0.0, 0.0, 3.116755]], "positions": [[0.145768, 1.763473, 0.0], [2.730091, 1.828496, 0.0], [0.08086, 5.777494, -0.0], [2.831987, 6.11677, 0.0], [0.20731, 10.056605, -0.0], [2.676841, 10.110533, 0.0], [4.335974, 0.114774, 1.558378], [1.464657, 3.661762, 1.558378], [4.296763, 3.858793, 1.558378], [-1.407776, 8.064167, 1.558378], [1.417323, 8.223108, 1.558378], [-1.449394, 11.843774, 1.558378], [2.943137, 3.968945, 0.0], [-0.047449, 7.909539, -0.0], [1.278497, 1.741991, 1.558378], [1.56791, 10.180794, 1.558378], [4.339036, 0.994394, 0.0], [-1.466101, 10.881719, -0.0], [0.01287, 4.787979, 1.558378], [2.881037, 7.112582, 1.558378]]}}], "superlattice": {"thicknesses_A": {"β-Al₀.₇₅In₀.₅Ga₀.₇₅O₃": 10.9, "β-Ga₂O₃": 10.6}, "atoms_held": [2, 5, 9, 12, 16, 19, 22, 25, 29, 32, 36, 39, 44, 47, 50, 53, 58, 61, 64, 67, 71, 74, 78, 81, 85, 88, 93, 96, 100, 103, 107, 110, 113, 116, 121, 124, 127, 130, 135, 138], "structure_before_relaxing_A": {"symbols": ["O", "O", "O", "O", "O", "O", "O", "O", "O", "O", "O", "O", "O", "O", "O", "O", "O", "O", "O", "O", "O", "O", "O", "O", "O", "O", "O", "O", "O", "O", "O", "O", "O", "O", "O", "O", "O", "O", "O", "O", "O", "O", "In", "In", "In", "In", "In", "In", "In", "Al", "Al", "Al", "Al", "Al", "Al", "Al", "Al", "Al", "Al", "Al", "Ga", "Ga", "Ga", "Ga", "Ga", "Ga", "Ga", "Ga", "Ga", "Ga", "O", "O", "O", "O", "O", "O", "O", "O", "O", "O", "O", "O", "O", "O", "O", "O", "O", "O", "O", "O", "O", "O", "O", "O", "O", "O", "O", "O", "O", "O", "O", "O", "O", "O", "O", "O", "O", "O", "O", "O", "O", "O", "Ga", "Ga", "Ga", "Ga", "Ga", "Ga", "Ga", "Ga", "Ga", "Ga", "Ga", "Ga", "Ga", "Ga", "Ga", "Ga", "Ga", "Ga", "Ga", "Ga", "Ga", "Ga", "Ga", "Ga", "Ga", "Ga", "Ga", "Ga"], "cell": [[5.809, 0.0, 0.0], [-2.925066, 11.899769, 0.0], [0.0, 0.0, 21.544901]], "positions": [[0.145768, 1.763473, -0.0], [0.145768, 1.763473, 3.116755], [0.145768, 1.763473, 6.23351], [0.145768, 1.763473, 9.350265], [2.730091, 1.828496, 3.116755], [2.730091, 1.828496, 6.23351], [2.730091, 1.828496, 9.350265], [0.08086, 5.777494, -0.0], [0.08086, 5.777494, 3.116755], [0.08086, 5.777494, 6.23351], [0.08086, 5.777494, 9.350265], [2.831987, 6.11677, 3.116755], [2.831987, 6.11677, 6.23351], [2.831987, 6.11677, 9.350265], [0.20731, 10.056605, -0.0], [0.20731, 10.056605, 3.116755], [0.20731, 10.056605, 6.23351], [0.20731, 10.056605, 9.350265], [2.676841, 10.110533, 3.116755], [2.676841, 10.110533, 6.23351], [2.676841, 10.110533, 9.350265], [4.335974, 0.114774, 1.558378], [4.335974, 0.114774, 4.675133], [4.335974, 0.114774, 7.791888], [1.464657, 3.661762, 1.558378], [1.464657, 3.661762, 4.675133], [1.464657, 3.661762, 7.791888], [1.464657, 3.661762, 10.908643], [4.296763, 3.858793, 1.558378], [4.296763, 3.858793, 4.675133], [4.296763, 3.858793, 7.791888], [-1.407776, 8.064167, 1.558378], [-1.407776, 8.064167, 4.675133], [-1.407776, 8.064167, 7.791888], [-1.407776, 8.064167, 10.908643], [1.417323, 8.223108, 1.558378], [1.417323, 8.223108, 4.675133], [1.417323, 8.223108, 7.791888], [-1.449394, 11.843774, 1.558378], [-1.449394, 11.843774, 4.675133], [-1.449394, 11.843774, 7.791888], [-1.449394, 11.843774, 10.908643], [2.943137, 3.968945, -0.0], [2.943137, 3.968945, 3.116755], [2.943137, 3.968945, 6.23351], [2.943137, 3.968945, 9.350265], [-0.047449, 7.909539, 3.116755], [-0.047449, 7.909539, 6.23351], [-0.047449, 7.909539, 9.350265], [1.278497, 1.741991, 1.558378], [1.278497, 1.741991, 4.675133], [1.278497, 1.741991, 7.791888], [1.56791, 10.180794, 1.558378], [1.56791, 10.180794, 4.675133], [1.56791, 10.180794, 7.791888], [1.56791, 10.180794, 10.908643], [4.339036, 0.994394, -0.0], [4.339036, 0.994394, 3.116755], [4.339036, 0.994394, 6.23351], [4.339036, 0.994394, 9.350265], [-1.466101, 10.881719, 3.116755], [-1.466101, 10.881719, 6.23351], [-1.466101, 10.881719, 9.350265], [0.01287, 4.787979, 1.558378], [0.01287, 4.787979, 4.675133], [0.01287, 4.787979, 7.791888], [2.881037, 7.112582, 1.558378], [2.881037, 7.112582, 4.675133], [2.881037, 7.112582, 7.791888], [2.881037, 7.112582, 10.908643], [0.15384, 1.95406, 12.428108], [0.15384, 1.95406, 15.467039], [0.15384, 1.95406, 18.50597], [2.766487, 2.062662, 12.428108], [2.766487, 2.062662, 15.467039], [2.766487, 2.062662, 18.50597], [2.766487, 2.062662, 0.0], [0.036774, 5.905395, 12.428108], [0.036774, 5.905395, 15.467039], [0.036774, 5.905395, 18.50597], [2.84716, 5.994374, 12.428108], [2.84716, 5.994374, 15.467039], [2.84716, 5.994374, 18.50597], [2.84716, 5.994374, 0.0], [0.117447, 9.837107, 12.428108], [0.117447, 9.837107, 15.467039], [0.117447, 9.837107, 18.50597], [2.730094, 9.945709, 12.428108], [2.730094, 9.945709, 15.467039], [2.730094, 9.945709, 18.50597], [2.730094, 9.945709, 0.0], [4.309693, 0.04449, 10.908642], [4.309693, 0.04449, 13.947573], [4.309693, 0.04449, 16.986504], [4.309693, 0.04449, 20.025435], [1.57998, 3.887223, 13.947573], [1.57998, 3.887223, 16.986504], [1.57998, 3.887223, 20.025435], [4.192627, 3.995825, 10.908642], [4.192627, 3.995825, 13.947573], [4.192627, 3.995825, 16.986504], [4.192627, 3.995825, 20.025435], [-1.308693, 7.903944, 13.947573], [-1.308693, 7.903944, 16.986504], [-1.308693, 7.903944, 20.025435], [1.303954, 8.012546, 10.908642], [1.303954, 8.012546, 13.947573], [1.303954, 8.012546, 16.986504], [1.303954, 8.012546, 20.025435], [-1.425759, 11.855279, 13.947573], [-1.425759, 11.855279, 16.986504], [-1.425759, 11.855279, 20.025435], [2.983887, 4.061075, 12.428108], [2.983887, 4.061075, 15.467039], [2.983887, 4.061075, 18.50597], [-0.099953, 7.838694, 12.428108], [-0.099953, 7.838694, 15.467039], [-0.099953, 7.838694, 18.50597], [-0.099953, 7.838694, 0.0], [1.36258, 1.88881, 10.908642], [1.36258, 1.88881, 13.947573], [1.36258, 1.88881, 16.986504], [1.36258, 1.88881, 20.025435], [1.521354, 10.01096, 13.947573], [1.521354, 10.01096, 16.986504], [1.521354, 10.01096, 20.025435], [4.352297, 1.077577, 12.428108], [4.352297, 1.077577, 15.467039], [4.352297, 1.077577, 18.50597], [-1.468363, 10.822192, 12.428108], [-1.468363, 10.822192, 15.467039], [-1.468363, 10.822192, 18.50597], [-1.468363, 10.822192, 0.0], [-0.00583, 4.872308, 10.908642], [-0.00583, 4.872308, 13.947573], [-0.00583, 4.872308, 16.986504], [-0.00583, 4.872308, 20.025435], [2.889764, 7.027461, 13.947573], [2.889764, 7.027461, 16.986504], [2.889764, 7.027461, 20.025435]]}, "structure_after_relaxing_A": {"symbols": ["O", "O", "O", "O", "O", "O", "O", "O", "O", "O", "O", "O", "O", "O", "O", "O", "O", "O", "O", "O", "O", "O", "O", "O", "O", "O", "O", "O", "O", "O", "O", "O", "O", "O", "O", "O", "O", "O", "O", "O", "O", "O", "In", "In", "In", "In", "In", "In", "In", "Al", "Al", "Al", "Al", "Al", "Al", "Al", "Al", "Al", "Al", "Al", "Ga", "Ga", "Ga", "Ga", "Ga", "Ga", "Ga", "Ga", "Ga", "Ga", "O", "O", "O", "O", "O", "O", "O", "O", "O", "O", "O", "O", "O", "O", "O", "O", "O", "O", "O", "O", "O", "O", "O", "O", "O", "O", "O", "O", "O", "O", "O", "O", "O", "O", "O", "O", "O", "O", "O", "O", "O", "O", "Ga", "Ga", "Ga", "Ga", "Ga", "Ga", "Ga", "Ga", "Ga", "Ga", "Ga", "Ga", "Ga", "Ga", "Ga", "Ga", "Ga", "Ga", "Ga", "Ga", "Ga", "Ga", "Ga", "Ga", "Ga", "Ga", "Ga", "Ga"], "cell": [[5.809, 0.0, 0.0], [-2.925066, 11.899769, 0.0], [0.0, 0.0, 21.544901]], "positions": [[0.121462, 1.817224, 0.103639], [0.145079, 1.764875, 3.133502], [0.145768, 1.763473, 6.23351], [0.115183, 1.814252, 9.274566], [2.731732, 1.848254, 3.111944], [2.730091, 1.828496, 6.23351], [2.750748, 1.871301, 9.306822], [0.060399, 5.91464, 0.025852], [0.110263, 5.784626, 3.136196], [0.08086, 5.777494, 6.23351], [0.051757, 5.747641, 9.345952], [2.875169, 6.159007, 3.097525], [2.831987, 6.11677, 6.23351], [2.843635, 6.155094, 9.347487], [0.146947, 9.905156, 0.071593], [0.20028, 10.039217, 3.121272], [0.20731, 10.056605, 6.23351], [0.194864, 10.011254, 9.347336], [2.682515, 10.068562, 3.123971], [2.676841, 10.110533, 6.23351], [2.67954, 10.051003, 9.329187], [4.321081, 0.074283, 1.596378], [4.335974, 0.114774, 4.675133], [4.329228, 0.089644, 7.774942], [1.481645, 3.707492, 1.557162], [1.464657, 3.661762, 4.675133], [1.485758, 3.675319, 7.800165], [1.530998, 3.809056, 10.981322], [4.330471, 3.898521, 1.552647], [4.296763, 3.858793, 4.675133], [4.288465, 3.86199, 7.805073], [-1.316978, 8.00191, 1.417653], [-1.407776, 8.064167, 4.675133], [-1.401454, 8.071115, 7.806763], [-1.354374, 7.972281, 11.049745], [1.363727, 8.172159, 1.49042], [1.417323, 8.223108, 4.675133], [1.397468, 8.210023, 7.801193], [-1.442178, 11.856797, 1.572777], [-1.449394, 11.843774, 4.675133], [-1.448983, 11.849642, 7.795562], [-1.426083, 11.83192, 10.887778], [2.994471, 4.013054, -0.02717], [2.955243, 4.011326, 3.10259], [2.943137, 3.968945, 6.23351], [2.976203, 4.02622, 9.400347], [-0.064507, 7.892878, 3.08435], [-0.047449, 7.909539, 6.23351], [-0.075979, 7.860673, 9.398861], [1.306144, 1.777489, 1.611399], [1.278497, 1.741991, 4.675133], [1.299923, 1.762515, 7.761051], [1.528959, 10.120396, 1.598243], [1.56791, 10.180794, 4.675133], [1.556884, 10.147877, 7.777412], [1.527935, 10.100126, 10.852058], [4.34145, 1.007909, 0.088467], [4.336376, 1.002048, 3.128532], [4.339036, 0.994394, 6.23351], [4.334214, 0.99817, 9.29855], [-1.473711, 10.876514, 3.120672], [-1.466101, 10.881719, 6.23351], [-1.47523, 10.854477, 9.332219], [0.038771, 4.857267, 1.541405], [0.01287, 4.787979, 4.675133], [0.0176, 4.775074, 7.78559], [2.897561, 7.155133, 1.52755], [2.881037, 7.112582, 4.675133], [2.879413, 7.127923, 7.785246], [2.877976, 7.080259, 10.95066], [0.14985, 1.897033, 12.405145], [0.15384, 1.95406, 15.467039], [0.156877, 1.896209, 18.515595], [2.756499, 2.029155, 12.438758], [2.766487, 2.062662, 15.467039], [2.756845, 2.045436, 18.509809], [2.753335, 1.873589, 0.076954], [0.057299, 5.942973, 12.427463], [0.036774, 5.905395, 15.467039], [0.066873, 5.94665, 18.486536], [2.831869, 5.973751, 12.421703], [2.84716, 5.994374, 15.467039], [2.852418, 6.005526, 18.525105], [2.836953, 6.111265, 0.028731], [0.139829, 9.889112, 12.382106], [0.117447, 9.837107, 15.467039], [0.123037, 9.857389, 18.510826], [2.679719, 10.033609, 12.349262], [2.730094, 9.945709, 15.467039], [2.716309, 9.959055, 18.53172], [2.690633, 10.034055, 0.106829], [4.324285, 0.060694, 10.8152], [4.303447, 0.054903, 13.938823], [4.309693, 0.04449, 16.986504], [4.315551, 0.091818, 20.109571], [1.571255, 3.879967, 13.952028], [1.57998, 3.887223, 16.986504], [1.522801, 3.832846, 19.95518], [4.245908, 3.93438, 11.056726], [4.200044, 4.004699, 13.973553], [4.192627, 3.995825, 16.986504], [4.279292, 3.967748, 19.879343], [-1.3149, 7.919461, 13.965292], [-1.308693, 7.903944, 16.986504], [-1.284342, 7.940839, 20.014298], [1.36429, 8.141918, 10.980424], [1.316764, 8.03188, 13.946083], [1.303954, 8.012546, 16.986504], [1.314281, 8.062148, 20.040811], [-1.434396, 11.834704, 13.942], [-1.425759, 11.855279, 16.986504], [-1.433758, 11.813991, 20.042191], [2.971269, 4.013087, 12.487421], [2.983887, 4.061075, 15.467039], [2.975189, 4.039934, 18.467521], [-0.074904, 7.895051, 12.477899], [-0.099953, 7.838694, 15.467039], [-0.088372, 7.875, 18.491517], [-0.058647, 7.903247, -0.028946], [1.302792, 1.81668, 10.84058], [1.352688, 1.859545, 13.929831], [1.36258, 1.88881, 16.986504], [1.300069, 1.820579, 20.078645], [1.533908, 10.041912, 13.925376], [1.521354, 10.01096, 16.986504], [1.532019, 10.070849, 20.078225], [4.33608, 1.044778, 12.378757], [4.352297, 1.077577, 15.467039], [4.335928, 1.060383, 18.533983], [-1.477496, 10.816765, 12.408965], [-1.468363, 10.822192, 15.467039], [-1.474312, 10.823124, 18.505067], [-1.471188, 10.833117, 0.05393], [-0.000549, 4.842991, 10.956694], [-0.003495, 4.884807, 13.94209], [-0.00583, 4.872308, 16.986504], [0.015182, 4.921185, 20.000257], [2.893675, 7.018551, 13.941535], [2.889764, 7.027461, 16.986504], [2.905344, 7.086485, 20.01873]]}}, "run_times": ["r²SCAN relaxation of a strained layer in the DFT code (20 atoms): 43 s on 16 vCPUs (Intel Xeon).", "r²SCAN bands and permittivity of a strained layer in the DFT code (20 atoms): 545 s on 16 vCPUs (Intel Xeon).", "r²SCAN, HSE06, dielectric-dependent hybrid and spin–orbit levels of a strained layer in the DFT code (20 atoms): 74 s on 16 vCPUs (AMD EPYC).", "r²SCAN relaxation of a strained layer in the DFT code (20 atoms): 46 s on 16 vCPUs (AMD EPYC).", "r²SCAN bands and permittivity of a strained layer in the DFT code (20 atoms): 107 s on 16 vCPUs (AMD EPYC).", "r²SCAN, HSE06, dielectric-dependent hybrid and spin–orbit levels of a strained layer in the DFT code (20 atoms): 70 s on 16 vCPUs (AMD EPYC).", "r²SCAN relaxation of the superlattice (140 atoms): 130 s on 16 vCPUs (AMD EPYC)."]}